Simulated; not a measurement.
{"formula": "CrF3", "space_group": "Pm-3m", "property": "relaxed structure and formation energy", "method": {"name": "r²SCAN+U (U = 1 eV on Cr)", "program": "dft", "known_error": "On oxides and halides with a U in our tests, it missed measured formation enthalpies by 0.03 eV per atom and volumes by 1% on average. Its competing phases and elements may have used any of our builds. Put on one zero, their energies agreed within 0.13 meV per atom in nine of ten, but about one magnetic run in fifty ended in another state."}, "notes": ["A learned potential took the relaxation's first steps, and DFT finished it. No distortion of lower symmetry was looked for, except any that an order of spins or orbitals brings, so the crystal may be unstable against one.", "The hull is built from a list of measured and predicted phases of these elements, in the same method. Most of those were relaxed by a learned potential and then loosely by DFT, which in a few left the potential's cell as it was.", "The energies of the metals with a U, and of O₂, F₂ and Cl₂, each have a shift that is fitted to measured formation enthalpies.", "In our tests on fluorides of Cr and Co, the method favoured the metal's higher valence by about 0.2 eV per metal atom, which bears on the energy above the hull.", "The formation energy is relative to Cr's fitted energy and F₂'s fitted energy.", "Its gap is called direct or indirect in the zone of the magnetic cell, which is twice as large as the crystal's primitive cell and folds its bands.", "In our tests on five chlorides and bromides, the gap in r²SCAN with a U was up to 1.5 eV too narrow. We have tested no fluoride, whose gap may be several eV too narrow.", "r²SCAN+U can choose the wrong magnetic order, or give one to a crystal that really has none."], "values": {"formation_energy_eV_per_atom": -3.011, "energy_above_hull_meV_per_atom": 34, "band_gap_eV": 3.22, "gap_is_direct": true, "least_direct_gap_eV": 3.22, "density_g_per_cm3": 3.27, "volume_Å3_per_atom": 13.84, "magnetic_order": "antiferromagnetic", "kind_of_order_is_decided_in_this_method": true, "net_moment_μB_per_formula_unit": 0.0, "dimensions_of_bonding": 3, "is_polar": false, "nearest_neighbours_Å": {"Cr–F": 1.91}, "neighbours": {"Cr": "6 F at 1.91 Å [CrF₆ octahedron]", "F": "2 Cr at 1.91 Å (180° apart)"}, "shortest_distances_of_other_pairs_Å": {"Cr–Cr": 3.81}, "lowest_mixture_of_other_formulas": [{"formula": "Cr2F7", "space_group": "P2_1", "share_of_atoms": 0.562, "formation_energy_eV_per_atom": -2.795, "structure_is_by_analogy": true}, {"formula": "Cr2F5", "space_group": "C2/c", "share_of_atoms": 0.438, "formation_energy_eV_per_atom": -2.889, "structure_is_from": "the Materials Project"}], "energy_above_that_mixture_meV_per_atom": -175}, "measured": ["Measured on CrF3 (R-3c): density 3.8 g/cm³ (288 to 298 K).", "Measured on CrF3 (R-3c): density 3.78 g/cm³.", "Measured on CrF3 (rhombohedral, R-3c): density 3.8 g/cm³.", "Measured on CrF3 (R-3c): formation enthalpy -277 kcal/mol, or -3 eV/atom (298 K).", "Measured on CrF3 (R-3c): formation enthalpy -266 kcal/mol, or -2.88 eV/atom (298 K).", "Measured on CrF3 (R-3c): formation enthalpy -1159 kJ/mol (298 K)."], "structure": {"cell": {"a": 3.811}, "sites": [["Cr", "1a", 0, 0, 0], ["F", "3d", 0.5, 0, 0]], "relaxed_in": "r²SCAN+U (U = 1 eV on Cr)", "before_relaxation": {"source": "a calculated one from the Alexandria database", "space_group": "Pm-3m", "cell": {"a": 3.88}, "sites": [["Cr", "1a", 0, 0, 0], ["F", "3d", 0.5, 0, 0]]}}, "notes_on_the_results": {"notes": ["Through its 6 F, Cr shares corners with 6 Cr (Cr–F–Cr 180°).", "The crystal lies 34 meV per atom above another structure of this formula, a measured one (COD 2102652) in space group R-3c. That structure has a formation energy of −3.044 eV per atom and 11.6 Å³ per atom, and is listed with 8 atoms in its primitive cell. On its own mesh of k-points, that structure's gap is 3.6 eV in r²SCAN+U (a full calculation may find another magnetic order, and a gap that differs by about 1 eV).", "Occupations of the d shells' natural orbitals, out of 1 for each spin, with U = 1 eV on Cr: Cr, majority 0.97 × 3, 0.22 × 2 and minority 0.18 × 2, 0.09 × 3."]}, "run_times": {"relaxation_and_ground_state": ["The learned potential PET-OMat, first guess at the structure, which DFT may not use (4 atoms): 11 s on 4 vCPUs (AMD EPYC).", "r²SCAN+U single point, 8 runs: from 4 s (4 atoms, 256 k-points, spin-polarised) to 5 s (8 atoms, 7×7×7 k-mesh, spin-polarised) on 4 vCPUs (AMD EPYC), summing to 37 s.", "r²SCAN+U relaxation (4 atoms, 256 k-points, spin-polarised, 5 steps): 7 s on 4 vCPUs (AMD EPYC).", "r²SCAN+U single point with band energies, 2 runs (8 atoms, 7×7×7 k-mesh, spin-polarised): 6 s (bands at 8 k-points) and 7 s (bands at 30 k-points) on 4 vCPUs (AMD EPYC).", "Together these used 4.5 vCPU-minutes."]}}